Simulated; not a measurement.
{"formula": "FeCo6Rh", "space_group": "Amm2", "property": "relaxed structure and formation energy", "method": {"name": "r²SCAN", "program": "dft", "known_error": "On magnetic metals in our tests, it missed measured formation enthalpies by 0.08 eV per atom and volumes by 2% on average. Its competing phases and elements may have used any of our builds. Put on one zero, their energies agreed within 0.13 meV per atom in nine of ten, but about one magnetic run in fifty ended in another state."}, "notes": ["A learned potential took the relaxation's first steps, and DFT finished it. No distortion of lower symmetry was looked for, except any that an order of spins or orbitals brings, so the crystal may be unstable against one.", "The hull is built from a list of measured and predicted phases of these elements, in the same method. Most of those were relaxed by a learned potential and then loosely by DFT, which in a few left the potential's cell as it was.", "In our tests the cohesive energies of 22 transition metals missed by 0.4 eV per atom on average, and a compound carries its elements' errors in proportion.", "The states at the Fermi level are averaged over about 0.1 eV.", "A label such as Co1 counts that element's sites, in the structure's order.", "The formation energy is relative to ferromagnetic bcc Fe, ferromagnetic fcc Co (lower in r²SCAN than its usual form) and fcc Rh.", "Our list of phases has no other structure of this formula, so none was compared.", "r²SCAN puts the magnetic metals Cr, Fe and Co too low in energy beside many of their compounds, so one that has been made can seem unstable, most of all where that element is among its competing phases. In our tests, the formation energies of CoSb, Co₂P, Zr₂Co, HfCo₂, FeGe, FeSi and Cr₃Si lay about 0.1 to 0.2 eV per atom above measured ones, but those of Pt's alloys with Cr or Fe (CrPt₃, FePt, FePt₃ and Fe₃Pt) lay about as far below.", "The calculation leaves out spin–orbit coupling, which is strong on Rh, and can change or remove the moments, and with them the order and any gap.", "r²SCAN can give a metal moments that are too large, or that the real one lacks, and can choose the wrong order."], "structure": {"cell": {"a": 3.554, "b": 7.213, "c": 7.171}, "sites": [["Fe", "2a", 0, 0, 0], ["Co", "2a", 0, 0, 0.4875], ["Co", "2b", 0.5, 0, 0.2465], ["Co", "4d", 0, 0.2442, 0.2443], ["Co", "4e", 0.5, 0.2457, 0.4943], ["Rh", "2b", 0.5, 0, 0.7435]], "relaxed_in": "r²SCAN", "before_relaxation": {"source": "a calculated one from the Alexandria database", "space_group": "Amm2", "cell": {"a": 3.559, "b": 7.221, "c": 7.194}, "sites": [["Fe", "2a", 0, 0, 0], ["Co", "2a", 0, 0, 0.4835], ["Co", "2b", 0.5, 0, 0.2464], ["Co", "4d", 0, 0.2423, 0.2437], ["Co", "4e", 0.5, 0.2468, 0.4934], ["Rh", "2b", 0.5, 0, 0.7416]]}}, "values": {"formation_energy_eV_per_atom": -0.009, "energy_above_hull_meV_per_atom": 54, "cohesive_energy_eV_per_atom": 4.82, "band_gap_eV": 0.0, "states_at_fermi_level_per_eV_per_atom": 0.6, "unenhanced_sommerfeld_coefficient_mJ_per_K2_per_mol_of_atoms": 1.42, "density_g_per_cm3": 9.25, "volume_Å3_per_atom": 11.49, "magnetic_order": "ferromagnetic", "kind_of_order_is_decided_in_this_method": true, "net_moment_μB_per_formula_unit": 15.04, "dimensions_of_bonding": 3, "is_polar": true, "nearest_neighbours_Å": {"Co–Co": 2.48, "Fe–Co": 2.48, "Co–Rh": 2.52}, "neighbours": {"Fe": "10 Co at 2.48 to 2.60 Å and 2 Rh at 2.56 Å [cuboctahedron]", "Co1": "10 Co (4 at 2.48, 4 at 2.51 and 2 at 2.61 Å) and 2 Rh at 2.56 Å [cuboctahedron]", "Co2": "10 Co at 2.48 to 2.58 Å and 2 Fe at 2.51 Å [cuboctahedron]", "Co3": "8 Co at 2.48 to 2.61 Å, 2 Fe at 2.48 and 2.60 Å and 2 Rh at 2.56 Å [cuboctahedron]", "Co4": "8 Co at 2.51 to 2.58 Å, 2 Rh at 2.52 and 2.57 Å and 2 Fe at 2.55 Å [cuboctahedron]", "Rh": "10 Co (2 at 2.52, 6 at 2.56 and 2 at 2.57 Å) and 2 Fe at 2.56 Å [cuboctahedron]"}, "shortest_distances_of_other_pairs_Å": {"Fe–Fe": 3.55, "Rh–Rh": 3.55}, "lowest_mixture_of_other_formulas": [{"formula": "Co", "share_of_atoms": 0.438}, {"formula": "Fe3Co4", "space_group": "I4/mmm", "share_of_atoms": 0.292, "formation_energy_eV_per_atom": -0.189, "structure_is_from": "Alexandria"}, {"formula": "Co7Rh6", "space_group": "R-3m", "share_of_atoms": 0.271, "formation_energy_eV_per_atom": -0.029, "structure_is_from": "our own calculations"}], "energy_above_that_mixture_meV_per_atom": 54}, "run_times": {"relaxation_and_ground_state": ["The learned potential PET-OMat, first guess at the structure, which DFT may not use (8 atoms): 13 s on 4 vCPUs (AMD EPYC).", "r²SCAN single point, 21 runs (8 atoms): from 10 s (120 k-points, spin-polarised) to 46 s (350 k-points, spin-polarised, light settings) on 4 vCPUs (AMD EPYC), summing to 9.6 min.", "r²SCAN single point, 28 runs (spin-polarised): from 12 s (16 atoms, 180 k-points, light settings) to 41 s (16 atoms, 192 k-points, light settings) on 16 vCPUs (AMD EPYC), summing to 10 min.", "r²SCAN relaxation, 5 runs (8 atoms, spin-polarised): from 15 s (448 k-points, 2 steps) to 42 s (448 k-points, 11 steps) on 16 vCPUs (AMD EPYC), summing to 2.3 min.", "r²SCAN single point, with its SCF unconverged (8 atoms, 350 k-points, spin-polarised, light settings): 5.3 min on 4 vCPUs (AMD EPYC).", "r²SCAN single point (8 atoms, 350 k-points, spin-polarised, light settings): 1.9 min on 16 vCPUs (AMD EPYC).", "r²SCAN single point with band energies (8 atoms, 900 k-points, bands at 372 k-points, spin-polarised): 47 s on 16 vCPUs (AMD EPYC).", "Together these used 5.1 vCPU-hours."]}}